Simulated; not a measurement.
{"formula": "TlSr2OsO6", "space_group": "P1", "property": "magnetic ground state among collinear orders", "method": {"name": "r²SCAN", "program": "dft", "known_error": "On insulators without a U in our tests, it told rightly whether a magnet has a net moment or is an antiferromagnet in 124 of 135, missed measured ordered moments by 0.4 μB on average, and gave an order to 9 of 22 that really have none. Its competing phases and elements may have used any of our builds. Put on one zero, their energies agreed within 0.13 meV per atom in nine of ten, but about one magnetic run in fifty ended in another state."}, "notes": ["The moments are spins alone, and a site's is that within a sphere whose radius is about 0.4 of its atom's shortest bond. That holds only a third to three quarters of a 4d or 5d ion's spin.", "A label such as Os1 counts that element's sites, in the structure's order.", "The values with spin–orbit coupling rest on a further run, with no atom moved and the spins started along c. All the others leave it out.", "The ground state's two gaps alone don't show whether spin–orbit coupling has inverted the bands.", "The magnetic orders were compared without spin–orbit coupling, which is strong on Os, and can change which is lowest."], "caution": "Some of these results are doubtful; see the notes after them.", "structure": {"cell": {"a": 5.819, "b": 6.024, "c": 10.361, "alpha": 74.14, "beta": 89.49, "gamma": 62.23}, "sites": [["Tl", "1a", 0, 0, 0], ["Tl", "1a", 0.4726, 0.0559, 0.4208], ["Sr", "1a", 0.1177, 0.7036, 0.3837], ["Sr", "1a", 0.3385, 0.3051, 0.0439], ["Sr", "1a", 0.5529, 0.862, 0.7819], ["Sr", "1a", 0.8513, 0.2776, 0.6301], ["Os", "1a", 0.2003, 0.5723, 0.7077], ["Os", "1a", 0.6375, 0.6567, 0.1995], ["O", "1a", 0.0082, 0.8068, 0.816], ["O", "1a", 0.1363, 0.3035, 0.8119], ["O", "1a", 0.2304, 0.8599, 0.5873], ["O", "1a", 0.3311, 0.924, 0.2441], ["O", "1a", 0.3934, 0.3374, 0.5981], ["O", "1a", 0.4388, 0.4885, 0.2147], ["O", "1a", 0.4759, 0.8599, 0.0159], ["O", "1a", 0.5211, 0.4451, 0.816], ["O", "1a", 0.7595, 0.897, 0.1961], ["O", "1a", 0.8052, 0.4769, 0.3745], ["O", "1a", 0.8695, 0.7015, 0.5958], ["O", "1a", 0.901, 0.4538, 0.1248]], "relaxed_in": "r²SCAN", "starting_structure": "a calculated one from the Alexandria database"}, "values": {"magnetic_order": "ferromagnetic", "kind_of_order_is_decided_in_this_method": false, "net_moment_μB_per_formula_unit": 1.0, "magnetisation_T": 0.076, "site_moments_μB": {"Os1": 0.8, "Os2": 0.05, "O5": 0.1, "O2": 0.06, "O8": 0.07, "O3": 0.05, "O11": 0.06, "O1": 0.11}, "with_spin_orbit": {"sizes_of_spin_moments_μB": {"Os": {"from": 0.04, "to": 0.75}}, "net_spin_moment_μB_per_formula_unit": 0.94}, "without_it_on_the_same_k_points": {"sizes_of_spin_moments_μB": {"Os": {"from": 0.05, "to": 0.8}}, "net_spin_moment_μB_per_formula_unit": 1.0}}, "ground_state": {"method": "r²SCAN", "program": "dft", "energy_above_hull_meV_per_atom": 66}, "notes_on_the_results": {"notes": ["By their coarse meshes of k-points, the list's energies can be several meV off.", "The crystal's relaxation began in space group R3 with 10 atoms in the primitive cell, and didn't keep that symmetry.", "The magnetic order is undecided, since the lowest states are too close to rank with confidence. One of them has opposed spins and no net moment, and the values are for another.", "This is the lowest state found from 17 collinear starts. The list's distances and energies, per magnetic atom, are from rougher runs with fewer k-points, on one structure from earlier in the search, far from the final one. With the two compared states relaxed and with the full k-points, the best other state lies 0.5 meV per magnetic atom higher. The list leaves out further states, from +127 up. The atoms that count as magnetic here are half of the Os.", "Without a U, the gap in r²SCAN of a compound with moments on an open d shell can be several times too narrow."]}}